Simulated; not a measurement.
{"formula": "CoPd4Pt", "space_group": "C2/m", "property": "orbital make-up of the electronic states", "method": {"name": "r²SCAN, with Löwdin's projections of the states", "program": "our DFT code", "known_error": "In our tests on 61 crystals, our DFT code and VASP agreed within 0.05 eV on a centre and 1 point on a share nine times in ten, but another choice of orbitals often changes a share by 10 to 60% of itself, and typically moves a centre by 0.1 eV, or by 0.3 for an early metal's d and 0.7 for a metal's p."}, "notes": ["Our DFT code projects the states on free atoms' orbitals, made orthogonal by Löwdin's method, and our own script averages over energy, so counts and shares are approximate.", "A shell's centre is the mean energy of the middle 80% of its filled states, over all its element's atoms, and its marks are the means around their 10% and 90% points. Its count includes its share of the bonds, so a formally empty shell has one too.", "Energies are from the Fermi level, and states are counted down to −12 eV. A shell may have gaps between its marks, so its centre is a mean and needn't be a level. Weight in a distant band can pull a mark far out, and the centre too.", "Densities of states are of both spins, and are converged to about 5%, except beside narrow peaks and in dips. Those at the Fermi level are averaged over about 0.1 eV, so beside a steep edge they take in its tail.", "The rest of the states lies in shells that aren't named, such as most elements' outer s, or in no orbital, as between the atoms. Most metals' empty p shells aren't projected on, so their neighbours' counts and shares take in part of that weight.", "These states are calculated without spin–orbit coupling, which would split Pt 5d.", "The remaining notes are on the crystal's structure and ground state.", "r²SCAN puts the magnetic metals Cr, Fe and Co too low in energy beside many of their compounds, so one that has been made can seem unstable, most of all where that element is among its competing phases.", "r²SCAN can give a metal moments that are too large, or that the real one lacks, and can choose the wrong order."], "structure": {"cell": {"a": 4.745, "b": 8.248, "c": 4.726, "beta": 109.25}, "sites": [["Co", "2a", 0, 0, 0], ["Pd", "4g", 0, 0.3348, 0], ["Pd", "4h", 0, 0.1646, 0.5], ["Pt", "2d", 0, 0.5, 0.5]], "relaxed_in": "r²SCAN", "starting_structure": "a calculated one from the Alexandria database"}, "values": {"filled_shells": {"Co 3d": {"electrons_per_atom": 7.5, "centre_eV": -2.72, "lower_mark_eV": -4.8, "upper_mark_eV": -0.7}, "Pd 4d": {"electrons_per_atom": 9.3, "centre_eV": -2.8, "lower_mark_eV": -5.0, "upper_mark_eV": -0.7}, "Pt 5d": {"electrons_per_atom": 9.0, "centre_eV": -3.17, "lower_mark_eV": -5.3, "upper_mark_eV": -0.7}}, "states_at_the_fermi_level_per_eV_per_atom": 0.84, "mean_states_per_eV_per_atom_in_ranges_from_the_fermi_level": {"−1.5 to 0 eV": 1.55, "−0.3 to 0 eV": 1.1, "0 to 0.3 eV": 0.68, "0 to 1.5 eV": 0.62}, "shares_at_the_fermi_level_percent": {"Pd 4d": 58, "Pt 5d": 20, "Co 3d": 13, "the rest": 10}, "states_at_the_fermi_level_per_eV_per_atom_of_its_element": {"Co 3d": 0.64, "Pd 4d": 0.74, "Pt 5d": 0.99}}, "ground_state": {"method": "r²SCAN", "program": "our DFT code", "energy_above_hull_meV_per_atom": 23, "magnetic_order": "ferromagnetic"}, "notes_on_the_results": {"notes": ["Within 1.5 eV of the Fermi level the density of states, per eV and atom and averaged over about 0.1 eV, is highest (1.94) at −0.95 eV. Within 1.5 eV of the Fermi level it is lowest (0.32) at the upper end of that range."]}, "run_times": {"this_property": ["Our DFT code, r²SCAN single point with density of states (6 atoms, 648 k-points, 4,335-point k-mesh for the density of states, spin-polarised): 52 s on 16 vCPUs (AMD EPYC)."]}}